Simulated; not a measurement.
{"formula": "BaPd2As2", "space_group": "I4/mmm", "property": "relaxed structure and ground state", "method": {"name": "rVV10", "program": "VASP 6.6.1", "in_general": "The crystal is relaxed with density functional theory in VASP, a plane-wave PAW code, using rVV10, a nonlocal van der Waals functional, with spin. DFT starts from a learned potential's guess (PET-MAD or PET-OMat) where that lies near the starting structure, and from the starting structure too where the guess goes far. A few collinear magnetic orders are tried wherever a moment survives, and the relaxation keeps the starting symmetry unless such an order lowers it. All this is at 0 K, for perfectly ordered crystals, without zero-point energy, spin–orbit coupling or a Hubbard U. VASP gives the energies, forces and stresses, and our own optimiser moves the atoms and the cell, with the stress corrected for the finite cutoff."}, "values": {"volume_Å3_per_atom": 22.31, "density_g_per_cm3": 7.44, "formation_energy_eV_per_atom": -0.727, "band_gap_eV": 0.0, "magnetic_order": "none"}, "structure": {"cell": {"a": 4.583, "c": 10.62}, "sites": [["Ba", "2a", 0, 0, 0], ["Pd", "4d", 0, 0.5, 0.25], ["As", "4e", 0, 0, 0.3693]], "relaxed_in": "rVV10", "starting_structure": "a calculated one from the Materials Project", "before_relaxation": {"space_group": "I4/mmm", "cell": {"a": 4.531, "c": 10.696}, "sites": [["Ba", "2a", 0, 0, 0], ["Pd", "4d", 0, 0.5, 0.25], ["As", "4e", 0, 0, 0.3681]]}}, "notes_on_the_results": {"notes": ["Relaxed BaPd₂As₂: space group I4/mmm, 5 atoms in the primitive cell, 22.31 Å³ per atom, 7.44 g/cm³", "Neighbours: Ba has 8 Pd at 3.51 Å and 8 As at 3.53 Å [2 more As at 3.92 Å]. Pd has 4 As at 2.62 Å, 4 Pd at 3.24 Å and 4 Ba at 3.51 Å [PdAs₄ tetrahedron, angles 104 to 122°]. As has 4 Pd at 2.62 Å, 1 As at 2.78 Å and 4 Ba at 3.53 Å.", "Formation energy: −0.727 eV per atom, from bcc Ba (space group Im-3m), fcc Pd (space group Fm-3m, ferromagnetic in rVV10, unlike the real metal) and grey As (space group R-3m).", "Magnetism: no moments. No lower state came from starting with parallel spins.", "Band gap (rVV10): none, so it is a metal. The density of states at the Fermi level, averaged over about 0.1 eV, is 0.46 per eV per atom."]}, "run_times": {"this_calculation": ["The learned potential PET-MAD, first guess at the structure, which DFT may not use (5 atoms): 16 s on 4 vCPUs (Intel Xeon).", "VASP, rVV10 single point, 4 runs (5 atoms): from 26 s (200 k-points, light settings) to 78 s (400 k-points) on 16 vCPUs, summing to 3.6 min.", "The learned potential PET-OMat, finite-difference Hessian to precondition DFT's relaxation, 2 runs (5 atoms): 8 to 10 s each on 4 vCPUs (Intel Xeon).", "VASP, rVV10 relaxation, 2 runs (5 atoms, 4 steps): 2.8 min (400 k-points) and 3.0 min (200 k-points) on 16 vCPUs (AMD EPYC).", "VASP, rVV10 single point with band energies (5 atoms, 400 k-points, bands at 111 k-points): 1.8 min on 16 vCPUs (AMD EPYC).", "Together these used 3.0 vCPU-hours."]}}